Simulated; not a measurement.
{"formula": "NiAl2S4", "space_group": "P4_122", "property": "orbital make-up of the electronic states", "method": {"name": "r²SCAN, with Löwdin's projections of the states", "program": "our DFT code", "known_error": "In our tests on 61 crystals, our DFT code and VASP agreed within 0.05 eV on a centre and 1 point on a share nine times in ten, but another choice of orbitals often changes a share by 10 to 60% of itself, and typically moves a centre by 0.1 eV, or by 0.3 for an early metal's d and 0.7 for a metal's p."}, "notes": ["Our DFT code projects the states on free atoms' orbitals, made orthogonal by Löwdin's method, and our own script averages over energy, so counts and shares are approximate.", "A shell's centre is the mean energy of the middle 80% of its filled states, over all its element's atoms, and its marks are the means around their 10% and 90% points. Its count includes its share of the bonds, so a formally empty shell has one too.", "Energies are from the valence-band top, and states are counted down to −12 eV, or −17 for Al 3p and S 3p. A shell may have gaps between its marks, so its centre is a mean and needn't be a level. Weight in a distant band can pull a mark far out, and the centre too.", "The shares of the highest filled and the lowest empty state are means over any states that are degenerate with them. Those within 0.3 eV can differ, since a flatter band nearby can outweigh that state.", "The rest of the states lies in shells that aren't named, such as most elements' outer s, or in no orbital, as between the atoms. Most metals' empty p shells aren't projected on, so their neighbours' counts and shares take in part of that weight.", "The remaining notes are on the crystal's structure and ground state.", "r²SCAN can choose the wrong magnetic order, or give one to a crystal that really has none."], "caution": "The crystal's structure or ground state is in some doubt; see the notes after the results.", "structure": {"cell": {"a": 7.008, "c": 9.946}, "sites": [["Ni", "4a", 0, 0.2463, 0], ["Al", "4b", 0.5, 0.2421, 0], ["Al", "4c", 0.2505, 0.2505, 0.375], ["S", "8d", 0.0134, 0.2495, 0.7574], ["S", "8d", 0.2509, 0.4825, 0.9919]], "relaxed_in": "r²SCAN", "starting_structure": "a calculated one from the Open Quantum Materials Database"}, "values": {"filled_shells": {"Ni 3d": {"electrons_per_atom": 8.5, "centre_eV": -2.3, "lower_mark_eV": -4.5, "upper_mark_eV": -1.0}, "Al 3p": {"electrons_per_atom": 1.6, "centre_eV": null, "lower_mark_eV": null, "upper_mark_eV": -2.3}, "S 3p": {"electrons_per_atom": 4.8, "centre_eV": -3.35, "lower_mark_eV": -6.1, "upper_mark_eV": -1.1}}, "shares_within_0.3_eV_of_the_valence_band_top_percent": {"S 3p": 73, "Ni 3d": 22, "Al 3p": 2, "the rest": 3}, "shares_within_0.3_eV_of_the_conduction_band_bottom_percent": {"Ni 3d": 64, "S 3p": 23, "Al 3p": 5, "the rest": 8}, "shares_of_the_highest_filled_state_percent": {"S 3p": 76, "Ni 3d": 21, "Al 3p": 1, "the rest": 2}, "shares_of_the_lowest_empty_state_percent": {"Ni 3d": 66, "S 3p": 14, "Al 3p": 11, "the rest": 9}}, "ground_state": {"method": "r²SCAN", "program": "our DFT code", "energy_above_hull_meV_per_atom": 0, "magnetic_order": "antiferromagnetic"}, "notes_on_the_results": {"notes": ["Part of Al 3p lies far down, among the s bands, which pull its lower mark down to −13.8 eV, and can pull its centre too, which comes out at −7.38 eV, so neither is given as a value.", "The remaining notes are on the crystal's structure and ground state.", "Without a U, the gap in r²SCAN of a compound with moments on an open d shell can be several times too narrow."]}, "run_times": {"this_property": ["Our DFT code, r²SCAN single point with density of states (56 atoms, 3×3×3 k-mesh, 6×6×6 k-mesh for the density of states, spin-polarised): 5.2 min on 16 vCPUs (AMD EPYC)."]}}